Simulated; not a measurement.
{"formula": "EuV2O6(IO3)", "space_group": "Pbcm", "property": "refractive index and optical absorption", "method": {"name": "r²SCAN by independent particles, moved to HSE06's gap, without excitons, local fields, phonons or spin–orbit coupling", "program": "dft", "known_error": "We have no test on magnets, and in our tests on 54 other crystals with direct gaps over 1.2 eV, it missed the refractive index measured below the gap by 3% on average."}, "notes": ["Spin–orbit coupling, which is left out, splits a partly filled f shell, and may change the gap and this spectrum markedly.", "The onsets share the error of HSE06's gap. We have no test on trivalent europium, whose empty 4f level may set the gap, and in our tests on three chalcogenides of divalent europium, whose gaps start from 4f levels, HSE06 was 1 to 1.5 eV narrower than the measured gap.", "The remaining notes are on the crystal's structure and ground state.", "r²SCAN puts Eu's filled 4f levels too high, which narrows the gap of a compound of divalent Eu or closes it, and its volume can be 5% too small. It also binds trivalent Eu too weakly, by about 0.6 eV for each Eu atom beyond its usual error, in our test against measurement.", "Beside the open 4f shell of trivalent Ce, Eu or Yb, the gap in r²SCAN usually opens at the 4f levels, and was 4 to 8 times too narrow in our tests on five oxides.", "r²SCAN can choose the wrong magnetic order, or give one to a crystal that really has none."], "caution": "Some of these results are doubtful; see the notes after them.", "values": {"refractive_index_at_long_wavelengths": 2.07, "electronic_permittivity": 4.28, "refractive_index_at_589_nm": 2.16, "refractive_index_at_589_nm_by_polarisation": {"along a": 2.22, "along b": 2.17, "along c": 2.1}, "birefringence_at_long_wavelengths": 0.08, "birefringence_at_589_nm": 0.119, "abbe_number": null, "onset_of_direct_absorption_at_1_per_μm_eV": 2.71, "onset_above_band_gap_eV": 0.01, "onset_of_direct_absorption_at_10_per_μm_eV": 2.83, "direct_absorption_at_589_nm_per_μm": 0, "efficiency_of_an_ideal_solar_cell_0.5_μm_thick_by_direct_absorption_percent": 8.5}, "structure": {"cell": {"a": 6.971, "b": 14.329, "c": 7.187}, "sites": [["Eu", "4d", 0.1499, 0.0463, 0.25], ["V", "4c", 0.4642, 0.25, 0], ["V", "4d", 0.1765, 0.7708, 0.25], ["I", "4d", 0.2962, 0.4446, 0.25], ["O", "4c", 0.7422, 0.25, 0], ["O", "4d", 0.0066, 0.6921, 0.25], ["O", "4d", 0.0779, 0.8754, 0.25], ["O", "4d", 0.4721, -0.0012, 0.25], ["O", "4d", 0.4672, 0.7795, 0.25], ["O", "8e", 0.1733, 0.5122, 0.0691], ["O", "8e", 0.3297, 0.1575, 0.0454]], "relaxed_in": "r²SCAN", "starting_structure": "a measured one from the Crystallography Open Database"}, "ground_state": {"method": "r²SCAN", "program": "dft", "energy_above_hull_meV_per_atom": 8, "magnetic_order": "ferromagnetic", "kind_of_order_is_decided_in_this_method": false}, "notes_on_the_results": {"notes": ["Every transition is moved up by 2.33 eV, which makes the least direct gap 2.71 eV, as in HSE06. That is also its band gap, to within 0.02 eV.", "The transition across r²SCAN's least direct gap, at Γ, is forbidden or nearly so: its Kane energy 2|p|²/m is under 0.01 eV. No transition at that point up to 3.0 eV higher has a mean Kane energy of 1 eV.", "The polarisations' onsets lie close together: their spread, from where one reaches 1 per μm to where all do, is 0.04 eV.", "Up to 10 eV, the mean ε₂, smoothed by 0.1 eV, has peaks of 1.6 at 2.9 eV and 6.0 at 8.3 eV.", "The mean index rises by 0.1384 from 656 to 486 nm, for an Abbe number of 8.4, which doesn't count, since the crystal absorbs at or near those wavelengths.", "Sunlight (AM1.5G) offers 4.0 mA/cm² above the band gap of 2.70 eV, of which a film 500 nm thick on a mirror, with no reflection at its front, absorbs 3.9. With only the radiative loss of a perfect absorber with that gap, a film's efficiency would be 8.5%. That is as uncertain as the absorption near the edge.", "The shift exceeds the gap that it corrects, so the strength of the absorption near the edge is uncertain. Where that absorption is strong, the index is uncertain too, even at long wavelengths. In a magnet one shift for all transitions is crude, and those within an ion's own shell, which colour many such crystals, are missing. Its magnetic order, with its orbitals, has less symmetry than the given structure, and so adds to any difference between polarisations. Domains, or warmth, would average that part out. If p, d or f levels of I form a band edge, spin–orbit coupling mixes them, which can brighten a weak or forbidden transition, though not one that parity forbids. r²SCAN misplaces the f levels of Eu, so the transitions from or to them are unreliable.", "The order of its spins splits polarisations that the given structure makes alike, so the spread of the onsets is unsure, and the birefringence may owe something to that order.", "The remaining notes are on the crystal's structure and ground state.", "Its Eu has a moment of about 6 μB, which marks it as trivalent, or nearly so. The real trivalent ion has no moment in its ground state, since its orbital moment, which is left out here, cancels its spin. r²SCAN also puts its one empty majority-spin 4f level at or just above the Fermi level, which closes any real gap or makes it far too narrow.", "The magnetic order is undecided, since the lowest states are too close to rank with confidence.", "A distortion to a lower symmetry shifts atoms by up to 0.03 Å, which is averaged out in the structure that is given.", "The ground state's band edges weren't searched for again with spin–orbit coupling, so its gap with that may be too wide."]}, "run_times": {"this_property": ["HSE06 single point with band energies (52 atoms, 12 k-points, bands at 8 k-points, spin-polarised): 8.7 min on 32 vCPUs (Intel Xeon).", "r²SCAN single point with independent-particle optics (52 atoms, 64 k-points, 482 bands, k·p interpolation between the k-points, spin-polarised): 8.5 min on 16 vCPUs (Intel Xeon).", "r²SCAN single point with independent-particle optics, with its SCF unconverged (52 atoms, 64 k-points, 1 k-point for the optics, 147 empty bands, spin-polarised): 12 min on 16 vCPUs (AMD EPYC).", "r²SCAN single point with independent-particle optics (52 atoms, 64 k-points, 1 k-point for the optics, 147 empty bands, spin-polarised): 22 min on 32 vCPUs (Intel Xeon).", "Together these used 22 vCPU-hours."]}}